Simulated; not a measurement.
{"formula": "KLiPa2S6", "space_group": "R3", "property": "effective masses", "method": {"name": "r²SCAN+rVV10 without spin–orbit coupling or phonons, as the bare bands' conductivity masses, averaged over each edge's carriers at 300 K", "program": "The DFT code and BoltzTraP2 26.3.1"}, "notes": ["A carrier's mass is the harmonic mean over directions.", "The distance to the next band is the least at one k-point, among the states within 0.1 eV of the edge.", "In reality an actinide's 5f bands are much changed by spin–orbit coupling and by correlation, which are left out, so the figures for any edge that is made of them are only a rough guide.", "Coordinates of k are in the reciprocal axes of the conventional cell.", "The remaining notes are on the crystal's structure and ground state.", "Few compounds of Pa have been made, so a missing competing phase is likelier than usual.", "The gap in r²SCAN+rVV10 is typically 20 to 30% too narrow, by our tests.", "With spin–orbit coupling a gap in r²SCAN+rVV10 is usually too narrow, so it needn't be nearer the real one than the gap without."], "caution": "Some of these results are doubtful; see the notes after them.", "values": {"electron_mass_mₑ": 13, "electron_masses_by_direction_mₑ": {"in the ab plane": 15, "along c": 10}, "electron_density_of_states_mass_mₑ": 26, "effective_density_of_conduction_states_at_300_K_per_cm3": 3.3e+21, "conduction_bottom_at": "near k = (0.02, 0.46, 0.38)", "distance_to_the_next_conduction_band_eV": 0.0, "hole_mass_mₑ": 3.0, "hole_masses_by_direction_mₑ": {"in the ab plane": 3.9, "along c": 2.0}, "hole_density_of_states_mass_mₑ": 7.1, "effective_density_of_valence_states_at_300_K_per_cm3": 4.8e+20, "valence_top_at": "near k = (0, 0.1, 0.26)", "distance_to_the_next_valence_band_eV": 0.0}, "structure": {"cell": {"a": 6.994, "c": 18.066}, "sites": [["K", "3a", 0, 0, 0], ["Li", "3a", 0, 0, 0.4478], ["Pa", "3a", 0, 0, 0.2512], ["Pa", "3a", 0, 0, 0.7618], ["S", "9b", 0.0018, 0.3654, 0.5077], ["S", "9b", 0.0075, 0.5703, 0.0099]], "relaxed_in": "r²SCAN+rVV10", "starting_structure": "a calculated one from the Alexandria database"}, "ground_state": {"method": "r²SCAN+rVV10", "program": "dft", "energy_above_hull_meV_per_atom": 73, "magnetic_order": "none"}, "notes_on_the_results": {"notes": ["HSE06 puts the conduction bottom near k = (0.11, 0, 0.28), so the electrons' masses may differ from these.", "HSE06 puts the valence top near k = (0.11, 0, 0.28), so the holes' masses may differ from these."], "on_the_method": {"known_error": "We have no test on bands as narrow as its electrons', whose masses depend strongly on the functional, and whose real carriers often hop as small polarons."}}, "run_times": {"this_property": ["r²SCAN+rVV10 single point with band energies, 3 runs (10 atoms, 50 k-points): from 14 s (bands at 2 k-points) to 25 s (bands at 40 k-points) on 4 vCPUs (Intel Xeon), summing to 59 s.", "r²SCAN+rVV10 single point with band energies, 4 runs (10 atoms, 50 k-points): from 12 s to 30 s (both of those: bands at 320 k-points) on 16 vCPUs, summing to 76 s.", "BoltzTraP2, band interpolation and Boltzmann transport (10 atoms, 12 bands, 566 irreducible k-points): 25 s on 4 vCPUs (AMD EPYC).", "Together these used 26 vCPU-minutes."]}}